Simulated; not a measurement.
{"formula": "NbCoRhIr", "space_group": "Pmmm", "property": "magnetocrystalline anisotropy and orbital moments", "method": {"name": "r²SCAN with spin–orbit coupling, in the projected form, by second variation, summed by tetrahedra", "program": "dft", "known_error": "On 20 ferromagnetic metals in our tests, given their measured structures and orders, it had the measured easy direction for 16 and the anisotropy constant within a factor of two for 10, but another order can reverse its sign. r²SCAN has no unique form for spins that can tilt. On 60 random magnets with small cells, in the DFT code but with smearing, older PAW data and coarser k-meshes, the spin–orbit part in its multicollinear form, which we trust less, differed from the projected form's by a median of 21%, and had the other sign for 6. In the projected form, second variation came within 10% of self-consistent runs for 56 of the 58 of those that had both."}, "notes": ["The anisotropy is for 0 K, and includes the dipolar energy. We haven't tested the orbital moments against measurements.", "The remaining notes are on the crystal's structure and ground state.", "r²SCAN puts the magnetic metals Cr, Fe and Co too low in energy beside many of their compounds, so one that has been made can seem unstable, most of all where that element is among its competing phases.", "r²SCAN can give a metal moments that are too large, or that the real one lacks, and can choose the wrong order."], "caution": "Some of these results are doubtful; see the notes after them.", "values": {"anisotropy_constant_MJ_per_m3": 0.094, "anisotropy_energy_meV_per_magnetic_atom": 0.033, "easy_axis": "c", "hard_axis": "b", "direction_is_clear_of_the_k_point_error": true, "orbital_moments_μB": {"spins along c": {"Co": 0.059}, "spins along a": {"Co": 0.074}}}, "structure": {"cell": {"a": 3.721, "b": 3.905, "c": 3.855}, "sites": [["Nb", "1a", 0, 0, 0], ["Co", "1g", 0, 0.5, 0.5], ["Rh", "1d", 0.5, 0, 0.5], ["Ir", "1f", 0.5, 0.5, 0]], "relaxed_in": "r²SCAN", "starting_structure": "a calculated one from the Alexandria database"}, "ground_state": {"method": "r²SCAN", "program": "dft", "energy_above_hull_meV_per_atom": 22, "magnetic_order": "antiferromagnetic"}, "notes_on_the_results": {"notes": ["In the calculated order, spins are parallel out to 3.72 Å, and opposed in all of the Co–Co pairs at 3.85 Å and in all at 3.90 Å. The real crystal's pattern can be another.", "Spin–orbit coupling is added to the collinear state by second variation. In r²SCAN the spin moments within atomic spheres are Co ±1.63 μB.", "The easiest direction is c. Spins along a cost 0.033 meV per magnetic atom more, and along b, the hardest, 0.939. The barrier between the first two is K = 0.094 MJ/m³, to within about 0.032 from the k-points and how they are summed.", "In meV per magnetic atom, the energy along a less that along c is made of +0.0280 from spin–orbit coupling in second variation with smearing, +0.0136 from removing the smearing and −0.0089 from the dipolar fields between the atoms (without a sample's shape). Half the change in each element's spin–orbit energy is Nb +0.1317, Co −0.1058, Rh −0.4715, Ir +0.4753. That splits what two elements cause together equally between them, and would add up to the first part if second order were exact.", "Orbital moments are means over a site's atoms, projected on orthogonalised (Löwdin) atomic orbitals, in second variation, and positive where parallel to the atom's spin.", "The elements' parts nearly cancel, so second variation may be far off a self-consistent result.", "The dipolar part is summed over the spin density of the run without spin–orbit coupling. It leaves out each atom's field on itself, taking an atom to be all the points that lie nearest to it.", "In its projected form, r²SCAN sees the spin density only along the direction that is being tested, so a tilt of the spins away from that direction has no exchange field.", "The finest k-mesh has 11,664 points. The directions' energies are summed on it by tetrahedra, which have no smearing but converge more slowly with the k-mesh. The density, the spin and orbital moments and the elements' shares have a Gaussian smearing of 0.1 eV. The PAW data and the cutoff, of 627 eV, are the defaults of the DFT code."]}, "run_times": {"this_property": ["r²SCAN single point (8 atoms, 432 k-points, spin-polarised): 43 s on 4 vCPUs (Intel Xeon).", "NumPy and SciPy, dipolar sum over the spin density: 5 s on 4 vCPUs (Intel Xeon).", "r²SCAN single point with force-theorem magnetic anisotropy, continued from the converged state, 2 runs (8 atoms, 432 k-points, spin-polarised): 6.9 min (3,456-point k-mesh for the non-self-consistent bands) and 16 min (11,664-point k-mesh for the non-self-consistent bands) on 4 vCPUs (Intel Xeon).", "Together these used 94 vCPU-minutes."]}}